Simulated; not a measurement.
{"formula": "AgMg2AlSe4", "space_group": "I-42m", "property": "piezoelectric response", "method": {"name": "r²SCAN+rVV10, from the Berry phases and stresses of strained cells, the Born charges and the vibrations at Γ, at 0 K, with the response to a field in r²SCAN", "program": "dft", "known_error": "In our tests of r²SCAN on three crystals like wurtzite, d₃₃ was 2 to 20% from the measured one, and a soft crystal's coefficients, or those whose electrons' and atoms' parts largely cancel, can be much further off."}, "notes": ["The coefficients are the independent ones of one domain, in Voigt's notation, with x along a and y in the plane of a and b. e is for a held strain, and d for a free crystal.", "The remaining notes are on the crystal's structure and ground state.", "r²SCAN+rVV10 puts Cu's and Ag's filled d levels too high, so such a compound's gap is typically 0.6 to 1.1 eV too narrow, and can close."], "values": {"largest_longitudinal_e_C_per_m2": 0.25, "largest_longitudinal_d_pC_per_N": 5.1, "largest_shear_d_pC_per_N": 9.9, "size_of_hydrostatic_d_pC_per_N": 0.0, "largest_longitudinal_g_mV_m_per_N": 76.8, "largest_thickness_coupling_k2_percent": 1.1, "largest_shear_thickness_coupling_k2_percent": 3.5, "largest_clamped_film_e31f_C_per_m2": 0.25, "largest_harvesting_figure_GPa": 1.0, "e_C_per_m2": {"e14": -0.24, "e36": -0.18}, "d_pC_per_N": {"d14": -9.9, "d36": -7.0}, "elastic_constants_GPa": {"C11": 71.4, "C12": 49.2, "C13": 48.9, "C33": 65.0, "C44": 24.3, "C66": 25.3}}, "structure": {"cell": {"a": 5.971, "c": 11.289}, "sites": [["Ag", "2a", 0, 0, 0], ["Mg", "4d", 0, 0.5, 0.25], ["Al", "2b", 0, 0, 0.5], ["Se", "8i", 0.2305, 0.2305, 0.3775]], "relaxed_in": "r²SCAN+rVV10", "starting_structure": "a calculated one from the Alexandria database"}, "ground_state": {"method": "r²SCAN+rVV10", "program": "dft", "energy_above_hull_meV_per_atom": 10, "magnetic_order": "none"}, "notes_on_the_results": {"notes": ["The longitudinal e is largest in size along (x, y, z) = (0.58, 0.58, 0.58), at −0.25 C/m². Of that, +0.56 comes from the electrons with the atoms held, and −0.81 from the atoms' shifts.", "A plate's most nearly longitudinal thickness vibration has a coupling k² of up to 1.1%, with the plate's normal along (x, y, z) = (0.57, 0.57, 0.58). Along it, the static permittivity with the cell held is 7.3, and the stiffness against stretching is 89 GPa. A shear thickness vibration's k² is up to 3.5%, with the normal along the lattice's [110].", "In a film that its substrate holds in the plane, the transverse coefficient e₃₁,f, which is the charge on its faces for a stretch in the plane, is up to 0.25 C/m² in size, with the film's normal along (x, y, z) = (0.56, 0.56, 0.60). The harvesting figure e₃₁,f²/ε is up to 1.0 GPa, with the normal along (x, y, z) = (0.56, 0.56, 0.61), where the film's relative permittivity is 7.4.", "In size, the largest longitudinal d is 5.1 pC/N, along (x, y, z) = (0.58, 0.58, 0.58). The largest voltage coefficient g of a plate with electrodes on its faces, which is d over the free crystal's permittivity, both along its normal, is 76.8 mV m/N, along (x, y, z) = (0.57, 0.57, 0.58). The largest shear coefficient of any cut is 9.9 pC/N in size, with the field along a, and the shear in the plane normal to the field. The crystal isn't polar, so an equal pressure on all sides gives no polarisation."]}, "run_times": {"this_property": ["r²SCAN+rVV10 finite-difference Γ-point phonons with their ground state (8 atoms, 75 k-points): 81 s on 16 vCPUs (AMD EPYC).", "r²SCAN DFPT permittivity and Born charges with their ground state (8 atoms, 75 k-points, 144-point k-mesh for the field's response in a reduced basis): 5.5 min on 4 vCPUs (AMD EPYC).", "r²SCAN+rVV10 single point with Berry-phase polarisation, 5 runs (8 atoms, 5×5×5 k-mesh): 35 to 82 s each on 4 vCPUs (AMD EPYC), summing to 4.7 min.", "Together these used 63 vCPU-minutes."]}}